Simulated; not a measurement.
{"material": "RuAl(110) on HfC(001) (rock salt structure)", "family": "metal films on conducting carbides and nitrides", "design": {"metal": "RuAl(110)", "substrate": "HfC(001)"}, "interface": "RuAl(110) on HfC(001) (rock salt structure)", "metal_structure": "caesium chloride", "model": "A clean film on a clean face, at 0 K. It is strained to a common cell with at least six of its atoms to a layer, and never to a smaller one or a multiple of that, even where the two lattices match, so it usually meets the face at many different sites. The work of adhesion is the work to part them, or twice the metal's surface energy if that is less. The contact angle follows from it by the Young–Dupré equation.", "method": "r²SCAN+rVV10 with PAW at 450 eV, in the DFT code. The learned potential PET-MAD searched for the face's reconstruction and the film's placing, and DFT relaxed the lowest that it found, with the ceramic's lower half held and the film's outer layers rigid. There is no dipole correction. Each material's crystal and surface energy, and an insulator's band edges, were calculated once beforehand, and aren't among this design's timed runs.", "check_against_measurements": {"summary": "The work of adhesion was compared with published wetting, mostly read at second hand (Samsonov 1980, Xiao 1996, Nicholas 1998, Frage 2002, and others). Nearly all is of liquid drops, whose works were divided by 0.78, the median ratio of the liquids' measured tensions to the calculated surface energies. Only six pairs on these crystals were scored, too few for a verdict. Changes between Ag, Cu, Co and Ni on TiN were 0.89 J/m² off, against 1.68 for predicting none. The one change of substrate was 2.7 J/m² off, against a single doubtful angle for Co on ZrN, so the least change is supported only for a change of metal. On TiN and TiC, Ag, Cu, Co and Sn came out 0.5 to 1.2 J/m² too high. Pairs that reacted in the laboratory or were disputed were left out, though some are allowed here, such as Co on TiC. The angle was not scored, and the height is unchecked. Those six are all on the rock salt structure. Two that were found later, Cu on Mo₂C and Ag on Ti₂SnC, were missed by 0.1 and 0.2 J/m². The second was calculated to wet fully, so its value is just twice silver's surface energy. The other structures are unchecked, as are films of Sb, Bi and compounds.", "properties": {"work of adhesion": {"bar": "missed, with an error in a change of 1.30 J/m² where at most 0.45 was allowed, on 4 independent changes where 8 were needed", "least_change_taken_as_resolved": "1.5 J/m²"}}}, "warnings": ["The film is perfectly ordered, and none of its elements is let gather at a face. Its contact angle is only formal."], "work_of_adhesion_J_per_m2": 2.98, "work_to_part_J_per_m2": 2.98, "work_to_part_before_sides_relax_J_per_m2": 3.98, "work_to_part_by_PET_MAD_J_per_m2": 2.66, "given_back_as_sides_relax_J_per_m2": {"film": 0.38, "ceramic": 0.61}, "contact_angle_degrees": 84, "metal_surface_energy_J_per_m2": 2.7, "ceramic_surface_energy_mean_of_both_faces_J_per_m2": 2.18, "first_layer_above_highest_ceramic_atom_angstrom": 1.71, "first_layer_to_nearest_ceramic_atom": {"Al–C": {"least_angstrom": 2.17, "mean_angstrom": 2.48, "film_atoms": 5, "film_atoms_near_the_least": 3, "near_means_within_angstrom": 0.35}, "Al–Hf": {"least_angstrom": 2.79, "mean_angstrom": 2.86, "film_atoms": 5, "film_atoms_near_the_least": 5, "near_means_within_angstrom": 0.35}, "Ru–C": {"least_angstrom": 2.18, "mean_angstrom": 2.24, "film_atoms": 5, "film_atoms_near_the_least": 5, "near_means_within_angstrom": 0.35}, "Ru–Hf": {"least_angstrom": 2.59, "mean_angstrom": 2.72, "film_atoms": 5, "film_atoms_near_the_least": 5, "near_means_within_angstrom": 0.35}}, "in_the_top_angstrom_of_a_cell_of_the_bare_face": "1 C and 1 Hf", "area_angstrom2": 64.3, "film_principal_strains": [0.0433, -0.0163], "angle_as_laid_between_film_shortest_in_plane_bond_and_face_shortest_repeat_degrees": 7.1, "k_mesh": [4, 3, 1], "crystals": ["RuAl is indexed in Pm-3m, with a = 2.977 Å, as DFT relaxed it. It started from the Crystallography Open Database's entry 1527371, which PET-MAD relaxed first."], "structure_relaxed_by_PET_MAD": {"cell_angstrom": [[3.274, 6.548, 0.0], [-6.548, 6.548, 0.0], [0.0, 0.0, 26.563]], "elements": ["C", "C", "C", "C", "C", "C", "Hf", "Hf", "Hf", "Hf", "Hf", "Hf", "C", "C", "C", "C", "C", "C", "Hf", "Hf", "Hf", "Hf", "Hf", "Hf", "C", "C", "C", "C", "C", "C", "Hf", "Hf", "Hf", "Hf", "Hf", "Hf", "C", "C", "C", "C", "C", "C", "Hf", "Hf", "Hf", "Hf", "Hf", "Hf", "Al", "Al", "Al", "Al", "Al", "Ru", "Ru", "Ru", "Ru", "Ru", "Al", "Al", "Al", "Al", "Al", "Ru", "Ru", "Ru", "Ru", "Ru", "Al", "Al", "Al", "Al", "Al", "Ru", "Ru", "Ru", "Ru", "Ru", "Al", "Al", "Al", "Al", "Al", "Ru", "Ru", "Ru", "Ru", "Ru"], "positions_angstrom": [[-1.637, 4.911, 5.5], [-1.637, 8.185, 5.5], [-1.637, 11.459, 5.5], [-4.911, 8.185, 5.5], [1.637, 4.911, 5.5], [1.637, 8.185, 5.5], [-3.274, 3.274, 5.581], [-3.274, 6.548, 5.581], [-3.274, 9.822, 5.581], [0.0, 0.0, 5.581], [0.0, 3.274, 5.581], [0.0, 6.548, 5.581], [-3.274, 3.274, 7.819], [-3.274, 6.548, 7.819], [-3.274, 9.822, 7.819], [0.0, 0.0, 7.819], [0.0, 3.274, 7.819], [0.0, 6.548, 7.819], [-1.637, 4.911, 7.819], [-1.637, 8.185, 7.819], [-4.911, 4.911, 7.819], [-4.911, 8.185, 7.819], [1.637, 4.911, 7.819], [-1.637, 1.637, 7.819], [-1.657, 4.903, 10.132], [-1.639, 8.208, 10.182], [-4.909, 4.886, 10.183], [-4.89, 8.191, 10.129], [1.66, 4.895, 10.123], [-1.659, 1.652, 10.123], [-3.277, 3.289, 10.057], [-3.272, 6.55, 10.121], [-3.269, 9.811, 10.056], [0.002, 0.0, 10.122], [0.002, 3.277, 10.094], [0.002, 6.552, 10.122], [0.012, 9.758, 13.089], [-3.274, 6.551, 12.595], [-3.28, 9.888, 13.084], [3.254, 6.576, 12.404], [0.003, 3.276, 12.366], [0.023, 6.524, 12.405], [-1.548, 4.924, 12.385], [-1.622, 8.114, 12.41], [-4.923, 4.988, 12.41], [-4.992, 8.178, 12.382], [1.628, 4.926, 12.334], [-1.621, 1.629, 12.334], [0.009, 3.268, 14.573], [-1.981, 7.092, 14.97], [-3.857, 11.146, 14.88], [0.589, 8.492, 14.88], [-4.554, 5.991, 14.97], [-0.214, 0.517, 14.513], [-2.457, 4.499, 14.763], [-4.074, 8.581, 14.756], [0.226, 6.023, 14.518], [-1.632, 9.824, 14.614], [-5.576, 7.867, 16.815], [-0.958, 5.222, 16.818], [-2.92, 9.18, 16.905], [1.644, 6.546, 16.774], [-3.619, 3.909, 16.906], [-1.272, 2.611, 16.797], [-3.269, 6.544, 16.934], [1.284, 3.93, 16.797], [-0.637, 7.859, 16.912], [-2.627, 11.78, 16.912], [0.006, 3.267, 18.958], [-1.958, 7.196, 18.958], [-3.923, 11.125, 18.958], [0.661, 8.505, 18.958], [-4.578, 5.886, 18.958], [-0.321, 0.648, 18.958], [-2.286, 4.576, 18.958], [-4.25, 8.505, 18.958], [0.334, 5.886, 18.958], [-1.631, 9.815, 18.958], [-5.56, 7.851, 21.063], [-0.976, 5.231, 21.063], [-2.94, 9.16, 21.063], [1.643, 6.541, 21.063], [-3.595, 3.922, 21.063], [-1.304, 2.612, 21.063], [-3.268, 6.541, 21.063], [1.316, 3.922, 21.063], [-0.649, 7.851, 21.063], [-2.613, 11.78, 21.063]]}, "structure_relaxed_by_DFT": {"cell_angstrom": [[3.274, 6.548, 0.0], [-6.548, 6.548, 0.0], [0.0, 0.0, 26.563]], "elements": ["C", "C", "C", "C", "C", "C", "Hf", "Hf", "Hf", "Hf", "Hf", "Hf", "C", "C", "C", "C", "C", "C", "Hf", "Hf", "Hf", "Hf", "Hf", "Hf", "C", "C", "C", "C", "C", "C", "Hf", "Hf", "Hf", "Hf", "Hf", "Hf", "C", "C", "C", "C", "C", "C", "Hf", "Hf", "Hf", "Hf", "Hf", "Hf", "Al", "Al", "Al", "Al", "Al", "Ru", "Ru", "Ru", "Ru", "Ru", "Al", "Al", "Al", "Al", "Al", "Ru", "Ru", "Ru", "Ru", "Ru", "Al", "Al", "Al", "Al", "Al", "Ru", "Ru", "Ru", "Ru", "Ru", "Al", "Al", "Al", "Al", "Al", "Ru", "Ru", "Ru", "Ru", "Ru"], "positions_angstrom": [[-1.637, 4.911, 5.5], [-1.637, 8.185, 5.5], [-1.637, 11.459, 5.5], [-4.911, 8.185, 5.5], [1.637, 4.911, 5.5], [1.637, 8.185, 5.5], [-3.274, 3.274, 5.581], [-3.274, 6.548, 5.581], [-3.274, 9.822, 5.581], [0.0, 0.0, 5.581], [0.0, 3.274, 5.581], [0.0, 6.548, 5.581], [-3.274, 3.274, 7.819], [-3.274, 6.548, 7.819], [-3.274, 9.822, 7.819], [0.0, 0.0, 7.819], [0.0, 3.274, 7.819], [0.0, 6.548, 7.819], [-1.637, 4.911, 7.819], [-1.637, 8.185, 7.819], [-4.911, 4.911, 7.819], [-4.911, 8.185, 7.819], [1.637, 4.911, 7.819], [-1.637, 1.637, 7.819], [-1.654, 4.904, 10.116], [-1.642, 8.2, 10.167], [-4.906, 4.895, 10.167], [-4.893, 8.192, 10.116], [1.655, 4.897, 10.113], [-1.654, 1.65, 10.113], [-3.282, 3.286, 10.053], [-3.274, 6.547, 10.116], [-3.265, 9.809, 10.054], [0.001, -0.008, 10.12], [0.0, 3.274, 10.111], [-0.0, 6.555, 10.12], [0.019, 9.764, 13.042], [-3.273, 6.547, 12.553], [-3.291, 9.876, 13.039], [3.253, 6.576, 12.393], [0.001, 3.273, 12.373], [0.022, 6.518, 12.394], [-1.56, 4.929, 12.391], [-1.621, 8.124, 12.423], [-4.927, 4.971, 12.422], [-4.987, 8.166, 12.391], [1.634, 4.917, 12.339], [-1.633, 1.629, 12.339], [0.003, 3.27, 14.544], [-1.987, 7.076, 14.979], [-3.85, 11.142, 14.897], [0.579, 8.494, 14.898], [-4.557, 6.013, 14.98], [-0.206, 0.509, 14.511], [-2.469, 4.481, 14.779], [-4.074, 8.608, 14.779], [0.209, 6.031, 14.512], [-1.635, 9.82, 14.608], [-5.58, 7.866, 16.826], [-0.963, 5.222, 16.826], [-2.917, 9.182, 16.917], [1.639, 6.544, 16.791], [-3.627, 3.906, 16.918], [-1.272, 2.619, 16.795], [-3.272, 6.544, 16.93], [1.277, 3.921, 16.796], [-0.639, 7.845, 16.914], [-2.631, 11.791, 16.914], [0.003, 3.269, 18.951], [-1.961, 7.198, 18.951], [-3.926, 11.127, 18.951], [0.658, 8.508, 18.951], [-4.581, 5.888, 18.951], [-0.324, 0.65, 18.951], [-2.289, 4.579, 18.951], [-4.253, 8.508, 18.951], [0.33, 5.888, 18.951], [-1.634, 9.817, 18.951], [-5.563, 7.853, 21.056], [-0.979, 5.234, 21.056], [-2.944, 9.162, 21.056], [1.64, 6.543, 21.056], [-3.598, 3.924, 21.056], [-1.307, 2.614, 21.056], [-3.271, 6.543, 21.056], [1.313, 3.924, 21.056], [-0.652, 7.853, 21.056], [-2.616, 11.782, 21.056]]}, "notes_on_the_results": {"warnings": ["The ceramic's top, from which the height is taken, is at its highest C, and 0.60 Å above the bare face's. Of the atoms in its outer 1 Å, 3 of 6 C have risen by 0.11 to 0.60 Å. The rest have kept their heights within 0.1 Å."]}, "run_times": ["search of a film's placings with PET-MAD (88 atoms): 41 s on 16 vCPUs (AMD EPYC).", "r²SCAN+rVV10 relaxation of a slab, 5 runs (40 to 88 atoms): 52 to 321 s each on 16 vCPUs (AMD EPYC)."]}